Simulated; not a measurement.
{"formula": "C16H13N3O", "space_group": "Pc", "property": "relaxed structure and formation energy", "method": {"name": "r²SCAN+rVV10", "program": "dft", "known_error": "On molecular and organic crystals with hydrogen in our tests, none with a Hubbard U, it put 14 formation energies 0.1 eV per atom below their measured enthalpies, and made volumes 5% too small, on average. Its competing phases and elements may have used any of our builds. Put on one zero, their energies agreed within 0.13 meV per atom in nine of ten, but about one magnetic run in fifty ended in another state."}, "notes": ["The hull is built from a list of measured and predicted phases of these elements, in the same method. Most of those were relaxed by a learned potential and then loosely by DFT, which in a few left the potential's cell as it was.", "The formation energy leaves out zero-point energy, which matters with so much hydrogen, and in our tests those of compounds rich in N–H bonds lay 0.06 to 0.19 eV per atom below their measured enthalpies.", "The cohesive energy is relative to free atoms, and not to free molecules.", "An organic compound can lie far above the hull and still keep, since its bonds change only over high barriers.", "The groups are judged by their atoms' distances, and leave out bonds to metals.", "A label such as C1 counts that element's sites, in the structure's order.", "The formation energy is relative to graphite, H₂ molecules, O₂ molecules and N₂ molecules.", "Our list of phases has no other structure of this formula, so none was compared.", "In a crystal of molecules, the gap in r²SCAN+rVV10 was typically 35 to 45% narrower than by G₀W₀ in our tests."], "structure": {"cell": {"a": 12.252, "b": 4.574, "c": 10.827, "beta": 97.31}, "sites": [["C", "2a", 0, 0.0193, 0], ["C", "2a", 0.005, 0.4638, 0.7498], ["C", "2a", 0.0444, 0.3366, 0.3443], ["C", "2a", 0.1097, 0.0859, 0.0261], ["C", "2a", 0.1576, 0.2656, 0.3752], ["C", "2a", 0.189, 0.0578, 0.465], ["C", "2a", 0.312, 0.2547, 0.2541], ["C", "2a", 0.4647, 0.3243, 0.1304], ["C", "2a", 0.4823, 0.4603, 0.0194], ["C", "2a", 0.5365, 0.1056, 0.1806], ["C", "2a", 0.571, 0.3792, 0.9591], ["C", "2a", 0.6243, 0.0247, 0.1185], ["C", "2a", 0.6425, 0.1598, 0.0078], ["C", "2a", 0.8229, 0.4403, 0.2969], ["C", "2a", 0.8941, 0.4144, 0.7248], ["C", "2a", 0.9651, 0.1946, 0.4098], ["H", "2a", 0.0617, 0.3513, 0.6968], ["H", "2a", 0.1362, 0.2526, 0.0943], ["H", "2a", 0.2356, 0.3715, 0.8037], ["H", "2a", 0.2753, 0.0041, 0.4882], ["H", "2a", 0.3642, 0.3539, 0.6928], ["H", "2a", 0.4272, 0.3665, 0.4822], ["H", "2a", 0.5241, 0.0027, 0.2678], ["H", "2a", 0.584, 0.4907, 0.8738], ["H", "2a", 0.6792, 0.1467, 0.6574], ["H", "2a", 0.7112, 0.0913, 0.9604], ["H", "2a", 0.7348, 0.4788, 0.279], ["H", "2a", 0.861, 0.2679, 0.6507], ["H", "2a", 0.9382, 0.1314, 0.0457], ["O", "2a", 0.3166, 0.0157, 0.7562], ["N", "2a", 0.2363, 0.4066, 0.3118], ["N", "2a", 0.3777, 0.4258, 0.1923], ["N", "2a", 0.8556, 0.2526, 0.386]], "relaxed_in": "r²SCAN+rVV10", "before_relaxation": {"source": "a measured one from the Crystallography Open Database", "space_group": "Pc", "cell": {"a": 12.345, "b": 4.596, "c": 11.485, "beta": 95.42}, "sites": [["C", "2a", 0, 0.004, 0], ["C", "2a", 0.0036, 0.4785, 0.7552], ["C", "2a", 0.0432, 0.3307, 0.3462], ["C", "2a", 0.107, 0.0664, 0.023], ["C", "2a", 0.155, 0.2637, 0.374], ["C", "2a", 0.1859, 0.0693, 0.461], ["C", "2a", 0.3076, 0.2494, 0.2532], ["C", "2a", 0.4619, 0.3111, 0.1342], ["C", "2a", 0.4752, 0.4229, 0.0256], ["C", "2a", 0.5349, 0.1107, 0.1827], ["C", "2a", 0.5626, 0.3384, 0.9673], ["C", "2a", 0.6204, 0.024, 0.1205], ["C", "2a", 0.6345, 0.1405, 0.014], ["C", "2a", 0.8251, 0.4318, 0.3063], ["C", "2a", 0.8955, 0.4306, 0.7351], ["C", "2a", 0.9652, 0.1975, 0.4119], ["H", "2a", 0.0517, 0.3868, 0.7095], ["H", "2a", 0.1286, 0.2016, 0.0808], ["H", "2a", 0.2338, 0.4125, 0.8056], ["H", "2a", 0.2592, 0.027, 0.4793], ["H", "2a", 0.3642, 0.3988, 0.696], ["H", "2a", 0.4252, 0.4439, 0.4914], ["H", "2a", 0.5272, 0.0337, 0.2564], ["H", "2a", 0.5719, 0.4191, 0.8946], ["H", "2a", 0.6689, 0.1162, 0.6521], ["H", "2a", 0.6931, 0.0842, 0.974], ["H", "2a", 0.7511, 0.4701, 0.292], ["H", "2a", 0.8683, 0.3079, 0.675], ["H", "2a", 0.9492, 0.0945, 0.0426], ["O", "2a", 0.3107, 0.0181, 0.7532], ["N", "2a", 0.2333, 0.4006, 0.3094], ["N", "2a", 0.3748, 0.4163, 0.1956], ["N", "2a", 0.8562, 0.253, 0.3917]]}}, "values": {"formation_energy_eV_per_atom": -0.078, "energy_above_hull_meV_per_atom": 173, "cohesive_energy_eV_per_atom": 5.26, "band_gap_eV": 2.66, "gap_is_direct": false, "least_direct_gap_eV": 2.69, "density_g_per_cm3": 1.45, "volume_Å3_per_atom": 9.12, "magnetic_order": "none", "covalent_groups_of_non_metals_per_formula_unit": {"C16H13N3O": 1}, "dimensions_of_bonding": 0, "is_polar": true, "nearest_neighbours_Å": {"H–N": 1.02, "C–H": 1.08, "C–O": 1.24, "C–N": 1.31, "C–C": 1.37}, "neighbours": {"C1, C2, C4, C6, C9, C10, C11, C12, C13 and C15": "1 H at 1.08 to 1.09 Å and 2 C at 1.37 to 1.41 Å (C–C–C 119 to 121°)", "C3": "3 C (1 at 1.41, 1 at 1.42 and 1 at 1.43 Å)", "C5, C8 and C16": "2 C at 1.38 to 1.43 Å and 1 N at 1.36 to 1.41 Å", "C7": "1 O at 1.24 Å and 2 N at 1.36 and 1.37 Å", "C14": "1 H at 1.09 Å, 1 N at 1.31 Å and 1 C at 1.41 Å (N–C–C 124°)", "H1, H2, H4, H6, H7, H8, H9, H10, H11, H12 and H13": "1 C at 1.08 to 1.09 Å", "H3": "1 N at 1.02 Å, facing 1 O at 2.01 Å (N–H···O 146°)", "H5": "1 N at 1.02 Å, facing 1 O at 1.82 Å (N–H···O 154°)", "O": "1 C at 1.24 Å", "N1 and N2": "1 H at 1.02 Å and 2 C at 1.36 to 1.41 Å (C–N–C 122 to 125°)", "N3": "2 C at 1.31 and 1.36 Å (118° apart)"}, "lowest_mixture_of_other_formulas": [{"formula": "C", "share_of_atoms": 0.47}, {"formula": "NH3", "space_group": "P2_13", "share_of_atoms": 0.242, "formation_energy_eV_per_atom": -0.365, "structure_is_from": "the Materials Project"}, {"formula": "NH3·H2O", "space_group": "Pbca", "share_of_atoms": 0.212, "formation_energy_eV_per_atom": -0.675}, {"formula": "CH4", "space_group": "I-43m", "share_of_atoms": 0.076, "formation_energy_eV_per_atom": -0.258, "structure_is_from": "the Materials Project"}], "energy_above_that_mixture_meV_per_atom": 173}, "measured": ["Measured at an unlisted temperature: a = 12.345 Å, b = 4.596 Å, c = 11.485 Å and β = 95.42° (Kalita et al., CrystEngComm, 2009; COD 7200464). The relaxed volume is 7.2% smaller. In the measured cell, the relaxed fractional coordinates put every atom but H within 0.22 Å of its measured place, and every H within 0.42 Å. A measured place of H is often rough, above all where it was found with X-rays, which hardly see H and put it too near the atom that it is bonded to."], "notes_on_the_results": {"notes": ["DFT reaches this structure both by itself and after a learned potential has taken the relaxation's first steps. No distortion of lower symmetry was looked for, except any that an order of spins or orbitals brings, so the crystal may be unstable against one.", "Its volume ends 7% smaller than in the measured structure from which it began. The calculation leaves out thermal and zero-point expansion.", "The strongest bonds, judged by their lengths, form separate C₁₆H₁₃ON₃ groups, and the shortest contact between those is H–O at 1.82 Å. Between atoms other than H it is O–N at 2.77 Å.", "No moments survive from a start with parallel spins.", "The band gap is indirect, from the zone-boundary point k = (0.5, 0.5, 0) to the zone-boundary point k = (0.5, 0, 0). The least direct gap lies at the zone-boundary point k = (0.5, 0, 0). Here k is in the reciprocal axes of the conventional cell."]}, "run_times": {"relaxation_and_ground_state": ["The learned potential PET-MAD, first guess at the structure, which DFT may not use (66 atoms): 51 s on 4 vCPUs (AMD EPYC).", "r²SCAN+rVV10 single point, 2 runs (66 atoms, 16 k-points, spin-polarised): 13 s each on 16 vCPUs (AMD EPYC).", "r²SCAN+rVV10 relaxation, 5 runs (66 atoms): from 9 s (12 k-points, 2 steps) to 42 s (72 k-points, 2 steps) on 16 vCPUs, summing to 1.8 min.", "r²SCAN+rVV10 single point with band energies, 3 runs (66 atoms, 16 k-points): from 18 s (bands at 10 k-points) to 44 s (bands at 54 k-points) on 16 vCPUs (Intel Xeon), summing to 85 s.", "Together these used 62 vCPU-minutes."]}}